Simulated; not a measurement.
{"material": "amorphous Ge₀.₆Si₀.₄O₂ on InGaP₂", "family": "amorphous insulators on silicon, germanium and other cubic channels", "design": {"channel": "InGaP2", "host": "Ge", "guest": "Si", "share": 0.4, "nitrogen": 0}, "what": "one periodic stack of amorphous Ge₀.₆Si₀.₄O₂ and InGaP₂(001), with two interfaces", "formula": "Ga24In24Ge30O112P40Si20", "method": "A stack is periodic, with two abrupt interfaces on InGaP₂(001), and has no native oxide, interlayer, hydrogen or fixed charge. Both of the channel's faces end in Ga and In. The insulator has just enough extra anions to take the electrons of the faces' cut bonds. The channel is an unstrained, ordered cell of eight atoms, and not a random alloy. The insulator was melted and quenched between the faces by the learned potential PET-MAD, with every mass set to 25 u, under restraints that keep the channel whole, its back bonds free of anions, the anions apart and the film unpolarised. Then r²SCAN relaxed it for up to about eight steps at one k-point, with the channel's inner planes held, and lined up the two sides by the potentials at their atoms. The insulator's edges are medians over 6 cells of the glass alone, which PET-MAD quenched and r²SCAN relaxed. They are from PBE0 with 1/ε∞ of exact exchange, in one snapshot of PET-MAD's zero-point and 300 K vibrations. The channel's edges are HSE06's at r²SCAN's lattice, with the valence edge raised as spin–orbit coupling raises r²SCAN's. The code is our DFT code, but for the channel's lattice and spin–orbit shift and the glass's ε∞, which are VASP's.", "check_against_measurements": {"summary": "This method failed its check, against internal photoemission from one group on 12 channels and photoemission from seven groups on silicon. Between channels, a change in the insulator's conduction edge over the channel's valence edge was 0.68 eV off (root mean square), where 0.5 was allowed and predicting no change gives 0.70. A change of insulator was 0.69 eV off for electrons, against 0.64, and 0.87 for holes, against 0.92. Without silica, both were about twice as far off as predicting no change. Against internal photoemission, the conduction edges of insulators other than silica lay 0.5 eV too low on silicon, on average, and 0.5 eV too high on germanium. Barriers for holes were 0.7 eV too high on average, and Al₂O₃'s and HfO₂'s on silicon 0.9 to 2.3 eV too high. Nine of the alloy channels weren't compared, SiGe among them. The channel's gap, which the barrier for electrons subtracts, is unchecked, as are the density, the permittivity and the bonds.", "properties": {}}, "caveats": ["The potential feels no long-range field, and it sets where the ions near the interface end up, and so the interface's dipole. Melting eight pairs again in r²SCAN moved their mean barriers by up to 0.7 eV, and the standard errors leave that out.", "A stack has a gap if r²SCAN gives it over 0.3 eV at its one k-point. The others are averaged in, and the mean is unsound if they are the majority.", "By our own rule, a cell is partly crystallised if its cations' strongest Bragg peak is over half a perfect crystal's. Glassy ones have 0.15 to 0.4 of it, and some lie between.", "The hybrid's gaps of these glasses can miss those of real films by about 2 eV either way. Silica's is 9.9 eV against a measured 8.9 (Afanas'ev and Stesmans, 2000)."], "this_stack": {"electron_barrier_ev": 2.389, "hole_barrier_ev": 3.671, "r2scan_gap_at_one_k_point_ev": 2.069}, "mean_of_all_stacks": {"electron_barrier_ev": 2.115, "hole_barrier_ev": 3.945, "percent_with_a_gap": 50.0}, "partly_crystallised": false, "strongest_bragg_peak_of_the_cations": 0.171, "mean_atom_of_the_channel_faces": {"bonds_to_insulator_anions": 2.062, "bonds_to_insulator_cations": 0.188, "bonds_along_the_face": 0.0, "share_with_under_four_bonds": 0.0}, "largest_force_left_ev_angstrom": 0.037, "quench_ps": 13.8, "structure_from_learned_potential": {"lattice_angstrom": [[11.355, 0.0, 0.0], [0.0, 11.355, 0.0], [0.0, 0.0, 33.832]], "sites_fractional": [["Ga", 0.9806, 0.9807, 0.4105], ["In", 0.2201, 0.2097, 0.4303], ["Ga", 0.9833, 0.4898, 0.4134], ["In", 0.2674, 0.77, 0.4277], ["Ga", 0.4956, 0.9953, 0.4096], ["In", 0.7574, 0.2526, 0.4231], ["Ga", 0.4947, 0.4956, 0.4158], ["In", 0.7789, 0.7616, 0.4247], ["P", 0.1138, 0.3582, 0.3828], ["P", 0.375, 0.1312, 0.3768], ["P", 0.1213, 0.865, 0.378], ["P", 0.3727, 0.6256, 0.3797], ["P", 0.6161, 0.367, 0.3784], ["P", 0.8752, 0.1248, 0.3742], ["P", 0.6155, 0.8559, 0.3787], ["P", 0.8835, 0.6282, 0.3749], ["Ga", 0.9963, 0.2452, 0.3354], ["In", 0.2484, 0.9981, 0.3354], ["Ga", 0.0024, 0.7495, 0.3349], ["In", 0.2433, 0.4942, 0.3377], ["Ga", 0.4973, 0.2486, 0.3358], ["In", 0.7411, 0.9925, 0.3358], ["Ga", 0.4955, 0.7426, 0.3362], ["In", 0.7465, 0.4971, 0.3359], ["P", 0.1144, 0.125, 0.2937], ["P", 0.3856, 0.375, 0.2937], ["P", 0.1144, 0.625, 0.2937], ["P", 0.3856, 0.875, 0.2937], ["P", 0.6144, 0.125, 0.2937], ["P", 0.8856, 0.375, 0.2937], ["P", 0.6144, 0.625, 0.2937], ["P", 0.8856, 0.875, 0.2937], ["Ga", 0.0, 0.0, 0.2517], ["In", 0.25, 0.25, 0.2517], ["Ga", 0.0, 0.5, 0.2517], ["In", 0.25, 0.75, 0.2517], ["Ga", 0.5, 0.0, 0.2517], ["In", 0.75, 0.25, 0.2517], ["Ga", 0.5, 0.5, 0.2517], ["In", 0.75, 0.75, 0.2517], ["P", 0.1144, 0.375, 0.2098], ["P", 0.3856, 0.125, 0.2098], ["P", 0.1144, 0.875, 0.2098], ["P", 0.3856, 0.625, 0.2098], ["P", 0.6144, 0.375, 0.2098], ["P", 0.8856, 0.125, 0.2098], ["P", 0.6144, 0.875, 0.2098], ["P", 0.8856, 0.625, 0.2098], ["Ga", 0.0, 0.25, 0.1678], ["In", 0.25, 0.0, 0.1678], ["Ga", 0.0, 0.75, 0.1678], ["In", 0.25, 0.5, 0.1678], ["Ga", 0.5, 0.25, 0.1678], ["In", 0.75, 0.0, 0.1678], ["Ga", 0.5, 0.75, 0.1678], ["In", 0.75, 0.5, 0.1678], ["P", 0.1144, 0.125, 0.1259], ["P", 0.3856, 0.375, 0.1259], ["P", 0.1144, 0.625, 0.1259], ["P", 0.3856, 0.875, 0.1259], ["P", 0.6144, 0.125, 0.1259], ["P", 0.8856, 0.375, 0.1259], ["P", 0.6144, 0.625, 0.1259], ["P", 0.8856, 0.875, 0.1259], ["Ga", 0.9976, 0.0037, 0.084], ["In", 0.2563, 0.2458, 0.0835], ["Ga", 0.007, 0.4957, 0.0846], ["In", 0.2602, 0.7404, 0.0841], ["Ga", 0.5012, 0.0008, 0.0859], ["In", 0.7525, 0.2503, 0.0842], ["Ga", 0.5022, 0.5004, 0.0835], ["In", 0.7608, 0.7442, 0.0839], ["P", 0.1342, 0.3837, 0.0412], ["P", 0.4035, 0.1303, 0.0408], ["P", 0.1217, 0.876, 0.048], ["P", 0.4121, 0.6405, 0.0394], ["P", 0.6152, 0.3703, 0.0419], ["P", 0.9002, 0.1449, 0.0395], ["P", 0.6326, 0.8919, 0.048], ["P", 0.9081, 0.6245, 0.042], ["Ga", 0.0383, 0.2584, 0.9963], ["In", 0.2638, 0.9976, 0.009], ["Ga", 0.0436, 0.7476, 0.0011], ["In", 0.288, 0.4993, 0.0027], ["Ga", 0.5151, 0.2514, 0.9911], ["In", 0.7377, 0.0416, 0.0054], ["Ga", 0.5505, 0.7853, 0.997], ["In", 0.7525, 0.5124, 0.0087], ["O", 0.6207, 0.4492, 0.5033], ["O", 0.781, 0.874, 0.8226], ["O", 0.2048, 0.1626, 0.5648], ["O", 0.4027, 0.7434, 0.8292], ["O", 0.0987, 0.9321, 0.7583], ["O", 0.7725, 0.6369, 0.4814], ["O", 0.183, 0.8164, 0.8233], ["Ge", 0.2499, 0.3089, 0.6456], ["O", 0.6763, 0.2424, 0.8378], ["O", 0.7415, 0.644, 0.9027], ["O", 0.8986, 0.2453, 0.6826], ["Ge", 0.3257, 0.9128, 0.6591], ["O", 0.3257, 0.892, 0.8821], ["O", 0.3149, 0.7611, 0.6616], ["O", 0.4392, 0.1628, 0.7004], ["O", 0.2819, 0.0962, 0.8394], ["O", 0.599, 0.2195, 0.4963], ["O", 0.07, 0.1217, 0.7088], ["Ge", 0.8103, 0.8752, 0.6894], ["O", 0.8737, 0.003, 0.6687], ["O", 0.8717, 0.8723, 0.8949], ["Ge", 0.4674, 0.6674, 0.5687], ["O", 0.0679, 0.0858, 0.444], ["O", 0.1689, 0.668, 0.9779], ["O", 0.4996, 0.4014, 0.8142], ["O", 0.507, 0.7418, 0.7502], ["O", 0.1495, 0.5395, 0.8245], ["Ge", 0.6879, 0.4317, 0.7157], ["O", 0.494, 0.5785, 0.9252], ["O", 0.3204, 0.1529, 0.4759], ["Si", 0.1173, 0.0419, 0.9456], ["O", 0.0286, 0.7152, 0.779], ["O", 0.7212, 0.9989, 0.5037], ["O", 0.4064, 0.3547, 0.7463], ["O", 0.1164, 0.335, 0.6712], ["O", 0.0119, 0.5604, 0.4623], ["O", 0.4055, 0.3529, 0.5322], ["O", 0.4975, 0.8901, 0.9601], ["O", 0.4336, 0.3845, 0.4508], ["Ge", 0.4233, 0.439, 0.9177], ["Ge", 0.4587, 0.8263, 0.7891], ["Si", 0.6315, 0.7173, 0.6397], ["Si", 0.1603, 0.0317, 0.7296], ["O", 0.2418, 0.7473, 0.75], ["O", 0.567, 0.6192, 0.443], ["O", 0.339, 0.4468, 0.8741], ["O", 0.6329, 0.9769, 0.8894], ["Ge", 0.2596, 0.686, 0.7029], ["O", 0.4513, 0.1819, 0.7935], ["Ge", 0.5503, 0.0095, 0.9318], ["Si", 0.2853, 0.7827, 0.8549], ["Ge", 0.6436, 0.5815, 0.9362], ["O", 0.1385, 0.1353, 0.983], ["O", 0.2351, 0.7195, 0.4837], ["Ge", 0.2291, 0.7919, 0.5285], ["Ge", 0.015, 0.8843, 0.5864], ["O", 0.9266, 0.4895, 0.7863], ["O", 0.7039, 0.4913, 0.8413], ["O", 0.5474, 0.36, 0.8968], ["O", 0.978, 0.0153, 0.9445], ["O", 0.8537, 0.4306, 0.6048], ["O", 0.4211, 0.3585, 0.9658], ["O", 0.4691, 0.5202, 0.584], ["O", 0.0788, 0.4085, 0.5668], ["O", 0.7352, 0.223, 0.6323], ["O", 0.5433, 0.0984, 0.623], ["O", 0.1716, 0.0958, 0.9056], ["Ge", 0.3042, 0.0419, 0.8863], ["O", 0.5372, 0.7508, 0.6053], ["O", 0.325, 0.722, 0.5623], ["O", 0.0023, 0.3308, 0.9505], ["O", 0.6073, 0.0719, 0.4402], ["O", 0.262, 0.9425, 0.521], ["Si", 0.9315, 0.3936, 0.5674], ["Ge", 0.0116, 0.5942, 0.8098], ["O", 0.7726, 0.3568, 0.75], ["Si", 0.0134, 0.4071, 0.9104], ["O", 0.7086, 0.1217, 0.5664], ["O", 0.2718, 0.3312, 0.8088], ["O", 0.6735, 0.0862, 0.6967], ["O", 0.8409, 0.1979, 0.4726], ["O", 0.374, 0.5866, 0.7131], ["O", 0.2937, 0.9644, 0.6109], ["O", 0.6013, 0.123, 0.9685], ["O", 0.3641, 0.365, 0.6731], ["O", 0.0863, 0.2525, 0.4969], ["O", 0.9235, 0.7725, 0.6943], ["O", 0.0497, 0.5451, 0.9193], ["Si", 0.7901, 0.1748, 0.8206], ["O", 0.8864, 0.8928, 0.4412], ["Si", 0.8223, 0.5309, 0.6371], ["Ge", 0.5075, 0.3436, 0.4939], ["Ge", 0.7736, 0.9531, 0.8669], ["O", 0.7493, 0.8748, 0.7368], ["O", 0.0701, 0.0213, 0.6016], ["Ge", 0.0958, 0.2599, 0.5491], ["O", 0.565, 0.6653, 0.6778], ["O", 0.3072, 0.3581, 0.6001], ["O", 0.7193, 0.6175, 0.6213], ["O", 0.4237, 0.0887, 0.9159], ["O", 0.2378, 0.1211, 0.7566], ["O", 0.2337, 0.1571, 0.641], ["Ge", 0.6074, 0.3738, 0.8492], ["Si", 0.4062, 0.319, 0.7921], ["O", 0.1195, 0.647, 0.6867], ["O", 0.9445, 0.5999, 0.6418], ["O", 0.5867, 0.3352, 0.6946], ["O", 0.8728, 0.461, 0.5297], ["Si", 0.8903, 0.9002, 0.9411], ["O", 0.0124, 0.3268, 0.7415], ["Si", 0.6339, 0.188, 0.6008], ["O", 0.9455, 0.7881, 0.9626], ["O", 0.7067, 0.8316, 0.6538], ["Ge", 0.798, 0.1382, 0.6697], ["O", 0.2806, 0.5031, 0.9424], ["O", 0.1981, 0.9304, 0.9579], ["Si", 0.0104, 0.7078, 0.6628], ["O", 0.2355, 0.6885, 0.8873], ["O", 0.9409, 0.2487, 0.563], ["Si", 0.9028, 0.3589, 0.7703], ["O", 0.8453, 0.4228, 0.4403], ["O", 0.4964, 0.0122, 0.5088], ["Si", 0.4504, 0.305, 0.7048], ["Ge", 0.7169, 0.9425, 0.7813], ["Ge", 0.9781, 0.1448, 0.4825], ["O", 0.5509, 0.3013, 0.5894], ["O", 0.7839, 0.4812, 0.6798], ["Si", 0.6091, 0.0768, 0.4885], ["Ge", 0.8782, 0.5153, 0.4822], ["Ge", 0.2129, 0.4151, 0.8472], ["O", 0.8845, 0.4203, 0.89], ["O", 0.8633, 0.9125, 0.576], ["O", 0.9564, 0.0496, 0.5227], ["O", 0.6505, 0.6673, 0.9811], ["O", 0.5702, 0.9295, 0.7968], ["O", 0.8932, 0.264, 0.8062], ["Si", 0.0306, 0.2559, 0.7004], ["O", 0.9217, 0.6376, 0.8491], ["O", 0.5522, 0.6873, 0.5253], ["Ge", 0.3563, 0.0098, 0.4879], ["O", 0.3512, 0.9318, 0.7778], ["O", 0.3778, 0.9225, 0.4435], ["O", 0.7637, 0.9373, 0.9587], ["Ge", 0.339, 0.0782, 0.7923], ["O", 0.7089, 0.4537, 0.9543], ["Ge", 0.1819, 0.6163, 0.9284], ["Ge", 0.8143, 0.0273, 0.544], ["Ge", 0.8168, 0.5471, 0.8707], ["O", 0.8361, 0.0913, 0.8567], ["Si", 0.5094, 0.6318, 0.72], ["Si", 0.4343, 0.3822, 0.5784], ["Si", 0.1391, 0.8063, 0.7773], ["Ge", 0.6193, 0.5976, 0.4906], ["O", 0.0869, 0.804, 0.5491], ["O", 0.4694, 0.9356, 0.6765], ["O", 0.2266, 0.9604, 0.6949], ["O", 0.1082, 0.3515, 0.8789], ["O", 0.7549, 0.0916, 0.7828], ["O", 0.5995, 0.5361, 0.7391], ["Ge", 0.5357, 0.0729, 0.6739], ["O", 0.045, 0.8014, 0.6289], ["Si", 0.2018, 0.074, 0.6035]]}, "structure_after_r2scan": {"lattice_angstrom": [[11.355, 0.0, 0.0], [0.0, 11.355, 0.0], [0.0, 0.0, 33.832]], "sites_fractional": [["Ga", 0.974, 0.9817, 0.4098], ["In", 0.2135, 0.2112, 0.4291], ["Ga", 0.9754, 0.4895, 0.414], ["In", 0.2603, 0.7723, 0.4272], ["Ga", 0.489, 0.9961, 0.4087], ["In", 0.7464, 0.252, 0.4231], ["Ga", 0.4894, 0.4985, 0.4144], ["In", 0.7707, 0.7599, 0.4248], ["P", 0.1075, 0.3592, 0.3829], ["P", 0.3708, 0.1343, 0.3763], ["P", 0.1166, 0.8666, 0.3777], ["P", 0.3676, 0.629, 0.3792], ["P", 0.6108, 0.3684, 0.3778], ["P", 0.8702, 0.1278, 0.3741], ["P", 0.6105, 0.8559, 0.3787], ["P", 0.8805, 0.6302, 0.375], ["Ga", 0.9941, 0.2443, 0.3352], ["In", 0.2471, 0.9973, 0.3353], ["Ga", 0.0009, 0.749, 0.3346], ["In", 0.2409, 0.4925, 0.3379], ["Ga", 0.4956, 0.2481, 0.3352], ["In", 0.7393, 0.991, 0.3361], ["Ga", 0.4936, 0.7421, 0.3357], ["In", 0.7457, 0.4963, 0.3361], ["P", 0.1144, 0.125, 0.2937], ["P", 0.3856, 0.375, 0.2937], ["P", 0.1144, 0.625, 0.2937], ["P", 0.3856, 0.875, 0.2937], ["P", 0.6144, 0.125, 0.2937], ["P", 0.8856, 0.375, 0.2937], ["P", 0.6144, 0.625, 0.2937], ["P", 0.8856, 0.875, 0.2937], ["Ga", 0.0, 0.0, 0.2517], ["In", 0.25, 0.25, 0.2517], ["Ga", 0.0, 0.5, 0.2517], ["In", 0.25, 0.75, 0.2517], ["Ga", 0.5, 0.0, 0.2517], ["In", 0.75, 0.25, 0.2517], ["Ga", 0.5, 0.5, 0.2517], ["In", 0.75, 0.75, 0.2517], ["P", 0.1144, 0.375, 0.2098], ["P", 0.3856, 0.125, 0.2098], ["P", 0.1144, 0.875, 0.2098], ["P", 0.3856, 0.625, 0.2098], ["P", 0.6144, 0.375, 0.2098], ["P", 0.8856, 0.125, 0.2098], ["P", 0.6144, 0.875, 0.2098], ["P", 0.8856, 0.625, 0.2098], ["Ga", 0.0, 0.25, 0.1678], ["In", 0.25, 0.0, 0.1678], ["Ga", 0.0, 0.75, 0.1678], ["In", 0.25, 0.5, 0.1678], ["Ga", 0.5, 0.25, 0.1678], ["In", 0.75, 0.0, 0.1678], ["Ga", 0.5, 0.75, 0.1678], ["In", 0.75, 0.5, 0.1678], ["P", 0.1144, 0.125, 0.1259], ["P", 0.3856, 0.375, 0.1259], ["P", 0.1144, 0.625, 0.1259], ["P", 0.3856, 0.875, 0.1259], ["P", 0.6144, 0.125, 0.1259], ["P", 0.8856, 0.375, 0.1259], ["P", 0.6144, 0.625, 0.1259], ["P", 0.8856, 0.875, 0.1259], ["Ga", 0.9969, 0.0037, 0.0834], ["In", 0.2539, 0.2469, 0.0828], ["Ga", 0.005, 0.4968, 0.084], ["In", 0.2563, 0.7435, 0.0837], ["Ga", 0.4995, 0.0023, 0.0856], ["In", 0.7512, 0.2508, 0.0837], ["Ga", 0.5003, 0.5014, 0.0831], ["In", 0.7586, 0.7454, 0.0838], ["P", 0.1289, 0.3824, 0.04], ["P", 0.399, 0.1292, 0.0397], ["P", 0.1175, 0.8758, 0.0458], ["P", 0.4071, 0.6407, 0.039], ["P", 0.6099, 0.3687, 0.0414], ["P", 0.8961, 0.1433, 0.0384], ["P", 0.6288, 0.8916, 0.0477], ["P", 0.9022, 0.6238, 0.0407], ["Ga", 0.0328, 0.2551, 0.995], ["In", 0.2637, 0.9941, 0.0059], ["Ga", 0.0354, 0.7441, 0.9999], ["In", 0.2809, 0.5003, 0.0016], ["Ga", 0.5074, 0.251, 0.9905], ["In", 0.7328, 0.0393, 0.0037], ["Ga", 0.5407, 0.7817, 0.9983], ["In", 0.7452, 0.511, 0.0072], ["O", 0.6075, 0.451, 0.5024], ["O", 0.7579, 0.8715, 0.8231], ["O", 0.1828, 0.1607, 0.5646], ["O", 0.3768, 0.737, 0.8253], ["O", 0.0716, 0.9324, 0.758], ["O", 0.763, 0.6372, 0.482], ["O", 0.1587, 0.8165, 0.8228], ["Ge", 0.2272, 0.3116, 0.6436], ["O", 0.654, 0.2388, 0.8351], ["O", 0.7268, 0.6412, 0.9024], ["O", 0.8732, 0.2444, 0.6813], ["Ge", 0.2999, 0.9158, 0.6597], ["O", 0.3141, 0.8913, 0.8775], ["O", 0.2907, 0.7643, 0.6619], ["O", 0.4149, 0.1746, 0.6963], ["O", 0.2829, 0.1079, 0.8407], ["O", 0.5904, 0.224, 0.4927], ["O", 0.0452, 0.1246, 0.7088], ["Ge", 0.7844, 0.8723, 0.6894], ["O", 0.8473, 0.0006, 0.6691], ["O", 0.8611, 0.8752, 0.8937], ["Ge", 0.4488, 0.6675, 0.5667], ["O", 0.0608, 0.0866, 0.4437], ["O", 0.1614, 0.6626, 0.9773], ["O", 0.4839, 0.4013, 0.8119], ["O", 0.4794, 0.7511, 0.7457], ["O", 0.1304, 0.5378, 0.8224], ["Ge", 0.6642, 0.4392, 0.7142], ["O", 0.48, 0.5744, 0.9236], ["O", 0.3117, 0.1553, 0.4751], ["Si", 0.1063, 0.0378, 0.9447], ["O", 0.0052, 0.7136, 0.7782], ["O", 0.7129, 0.0015, 0.5016], ["O", 0.389, 0.3645, 0.744], ["O", 0.0894, 0.332, 0.6674], ["O", 0.0017, 0.5575, 0.4634], ["O", 0.391, 0.3514, 0.5298], ["O", 0.4824, 0.8903, 0.9627], ["O", 0.4238, 0.3882, 0.4488], ["Ge", 0.4069, 0.4358, 0.9165], ["Ge", 0.4331, 0.8265, 0.7871], ["Si", 0.6075, 0.7172, 0.6382], ["Si", 0.1339, 0.0337, 0.7302], ["O", 0.2169, 0.7507, 0.7493], ["O", 0.5637, 0.6214, 0.4416], ["O", 0.3231, 0.4481, 0.8721], ["O", 0.6187, 0.9734, 0.8913], ["Ge", 0.2343, 0.6876, 0.7027], ["O", 0.432, 0.1842, 0.7871], ["Ge", 0.534, 0.0072, 0.933], ["Si", 0.2648, 0.7802, 0.8528], ["Ge", 0.6284, 0.5783, 0.9359], ["O", 0.1331, 0.1326, 0.981], ["O", 0.2149, 0.7253, 0.4825], ["Ge", 0.2124, 0.7967, 0.5275], ["Ge", 0.9964, 0.8884, 0.5866], ["O", 0.9032, 0.4894, 0.7856], ["O", 0.687, 0.487, 0.8414], ["O", 0.5271, 0.3534, 0.8948], ["O", 0.9673, 0.0097, 0.9461], ["O", 0.8278, 0.429, 0.6045], ["O", 0.4108, 0.3561, 0.9649], ["O", 0.45, 0.52, 0.5815], ["O", 0.056, 0.4051, 0.5686], ["O", 0.7149, 0.2173, 0.6302], ["O", 0.5213, 0.097, 0.6207], ["O", 0.1521, 0.088, 0.9028], ["Ge", 0.2893, 0.039, 0.8859], ["O", 0.5172, 0.7524, 0.603], ["O", 0.3066, 0.7208, 0.5602], ["O", 0.9921, 0.3262, 0.9491], ["O", 0.6014, 0.0738, 0.4385], ["O", 0.2532, 0.9455, 0.5203], ["Si", 0.9087, 0.391, 0.568], ["Ge", 0.9911, 0.5919, 0.8091], ["O", 0.7471, 0.3609, 0.7481], ["Si", 0.0006, 0.4034, 0.9093], ["O", 0.6863, 0.1229, 0.5632], ["O", 0.2554, 0.333, 0.8063], ["O", 0.6466, 0.0898, 0.6958], ["O", 0.8325, 0.1991, 0.472], ["O", 0.3485, 0.5881, 0.7125], ["O", 0.2691, 0.9631, 0.6109], ["O", 0.5933, 0.1203, 0.9672], ["O", 0.3345, 0.3762, 0.6719], ["O", 0.0711, 0.2548, 0.4976], ["O", 0.8962, 0.7679, 0.6924], ["O", 0.0373, 0.541, 0.9182], ["Si", 0.7687, 0.1722, 0.8186], ["O", 0.8786, 0.8927, 0.4394], ["Si", 0.8003, 0.533, 0.6359], ["Ge", 0.495, 0.3455, 0.4922], ["Ge", 0.7575, 0.9528, 0.8672], ["O", 0.7266, 0.8706, 0.7371], ["O", 0.0472, 0.0255, 0.6033], ["Ge", 0.0734, 0.2583, 0.5496], ["O", 0.5361, 0.6613, 0.6747], ["O", 0.2893, 0.3561, 0.5978], ["O", 0.6974, 0.6195, 0.6199], ["O", 0.4049, 0.0826, 0.9178], ["O", 0.2104, 0.1213, 0.758], ["O", 0.2182, 0.1589, 0.6404], ["Ge", 0.5884, 0.3708, 0.8478], ["Si", 0.3892, 0.3217, 0.7892], ["O", 0.0954, 0.6475, 0.6856], ["O", 0.9239, 0.6008, 0.6384], ["O", 0.562, 0.3492, 0.6902], ["O", 0.8548, 0.4589, 0.5296], ["Si", 0.8833, 0.8924, 0.9403], ["O", 0.9867, 0.3331, 0.7386], ["Si", 0.6129, 0.1862, 0.5987], ["O", 0.949, 0.7788, 0.9574], ["O", 0.6792, 0.8315, 0.654], ["Ge", 0.7733, 0.1363, 0.6692], ["O", 0.2672, 0.4986, 0.9409], ["O", 0.1926, 0.9286, 0.9552], ["Si", 0.987, 0.7074, 0.6614], ["O", 0.2176, 0.6891, 0.8865], ["O", 0.9178, 0.246, 0.5629], ["Si", 0.8778, 0.3607, 0.7683], ["O", 0.8332, 0.425, 0.4394], ["O", 0.4881, 0.0161, 0.5072], ["Si", 0.427, 0.3161, 0.7018], ["Ge", 0.6934, 0.9384, 0.7816], ["Ge", 0.9689, 0.1438, 0.4819], ["O", 0.5321, 0.3012, 0.5877], ["O", 0.7644, 0.489, 0.6795], ["Si", 0.6008, 0.08, 0.4869], ["Ge", 0.8663, 0.5132, 0.4823], ["Ge", 0.1972, 0.4148, 0.8454], ["O", 0.871, 0.4164, 0.8892], ["O", 0.8457, 0.9161, 0.5752], ["O", 0.9445, 0.0503, 0.5224], ["O", 0.6384, 0.6635, 0.9807], ["O", 0.5467, 0.9255, 0.7966], ["O", 0.8697, 0.2616, 0.8028], ["Si", 0.0054, 0.2575, 0.6986], ["O", 0.9036, 0.6347, 0.8488], ["O", 0.5341, 0.6882, 0.5233], ["Ge", 0.3474, 0.0121, 0.487], ["O", 0.3276, 0.9351, 0.7775], ["O", 0.3695, 0.9251, 0.4424], ["O", 0.7586, 0.9203, 0.9609], ["Ge", 0.3192, 0.082, 0.7917], ["O", 0.6943, 0.4499, 0.9533], ["Ge", 0.1684, 0.6132, 0.9276], ["Ge", 0.8004, 0.0318, 0.543], ["Ge", 0.8005, 0.5426, 0.8708], ["O", 0.8162, 0.091, 0.855], ["Si", 0.4836, 0.6354, 0.718], ["Si", 0.4159, 0.3816, 0.5762], ["Si", 0.1134, 0.8069, 0.777], ["Ge", 0.6089, 0.5992, 0.49], ["O", 0.0719, 0.8131, 0.5489], ["O", 0.4428, 0.9427, 0.6765], ["O", 0.1994, 0.9636, 0.6949], ["O", 0.0938, 0.3487, 0.8769], ["O", 0.733, 0.0869, 0.7813], ["O", 0.5774, 0.5445, 0.7379], ["Ge", 0.5102, 0.0788, 0.6719], ["O", 0.0242, 0.8034, 0.6285], ["Si", 0.1805, 0.075, 0.6039]]}, "definitions": "The barrier for holes is the channel's valence edge less the insulator's, and that for electrons is the insulator's conduction edge less the channel's. By our own rule, the glass's valence edge passes over one filled level for every 20 anions, which in oxides usually puts it 0.2 to 0.7 eV under the highest, and with nitrogen can put it further. Its conduction edge passes over up to as many empty levels that are spread over fewer than ten atoms.", "run_times": ["r²SCAN and HSE06 on the channel's crystal in our DFT code (8 atoms): 85 s on 16 vCPUs (Intel Xeon).", "melt, quench and vibrations of the glass with PET-MAD, 6 runs (114 atoms): 2,387 to 2,602 s each on 4 vCPUs (AMD EPYC).", "r²SCAN relaxation of the glass in our DFT code, 6 runs (114 atoms): 89 to 183 s each on 16 vCPUs (AMD EPYC).", "levels of the glass in our DFT code, once with HSE06 and twice with dielectric-dependent PBE0, 6 runs (114 atoms): 333 to 648 s each on 16 vCPUs (AMD EPYC, Intel Xeon).", "melt and quench of the insulator on the channel with PET-MAD, 10 runs (250 atoms): 552 to 1,402 s each on 16 vCPUs (AMD EPYC, Intel Xeon).", "r²SCAN relaxation of the stack in our DFT code, 10 runs (250 atoms): 183 to 665 s each on 16 vCPUs (AMD EPYC, Intel Xeon)."]}